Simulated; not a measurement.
{"film": "NiSi2", "face": "NiSi₂(111)", "precursor": "Ni(dmap)2", "co_reactants": ["Si3H8"], "abbreviations": {"Hdmap": "1-dimethylamino-2-propanol, C5H13NO", "dmap": "1-dimethylamino-2-propoxide, C5H12NO"}, "about": "A calculated cycle of thermal atomic layer deposition (ALD), in growth on one face of the film itself, so it says nothing of nucleation on another material. Its values are calculated, and use a measurement only where they say so. The precursor and the process may never have been tried, and volatility wasn't calculated. * marks an adsorbed species, (g) a gas and (s) a solid. Formulas show which atoms are joined, and no multiple bonds.", "caveat": "In rev-vdW-DF2's tests of this slab with Cl, CO and an adatom, a finer k-mesh than the energies' moved an energy of adsorption by up to 0.02 eV (2.5%), a wider cell (where the site was the same) by 0.009 eV (1.1%), and more held layers by 0.01 eV (1.2%), where the percentages are of those energies' mean size.", "series": ["Thermal ALD on NiSi₂(111) with Si3H8, in which the metal's precursor changes", "Thermal ALD on NiSi₂(111) from Ni(dmap)2, in which the co-reactant changes", "Thermal ALD from Ni(dmap)2 and Si3H8, in which the film or its face changes"], "conditions": "Ni(dmap)2 at 10 Pa for 2 s, then Si3H8 at 100 Pa for 10 s, each followed by 5 s in vacuum.", "method": {"slab": "The slab was cut from the crystal at rev-vdW-DF2's lattice (a = 5.437 Å), and is 10.9 Å thick, with its lowest 50% of atoms held and Si outermost. In rev-vdW-DF2 it had the lowest surface energy of 18 endings of 9 low-index faces that aren't polar, each in its smallest cell, at chemical potentials midway between those of the film's equilibria with its two neighbouring solids.", "dft": "Plane-wave PAW DFT in our DFT code. Each adsorbed fragment and each step was calculated alone on a slab about 11 to 14 Å wide. Learned potentials proposed poses and paths, and rev-vdW-DF2 gave the structures and the adsorbates' harmonic vibrations. r²SCAN+rVV10, optB88-vdW and RPBE are single points on those. optB88-vdW is close kin to rev-vdW-DF2, so their agreement shows little. RPBE has no dispersion, and can leave a molecule unbound on those structures, which acts as a false barrier to its landing, so its kinetics means little for bulky precursors.", "network": "The steps were listed by rule: the loss of each ligand, the scissions of small fragments, chosen transfers of H and of ligands, and the ways to volatile products. A step outside that list may be faster. A metal complex or silane that any of our cycles doses is taken only in the pose in which it lands, even where a step makes it on the face. Some have a form that is lower by 0.2 to about 2 eV, so such a step can be far too slow. A larger ligand breaks down only by the one or two routes that a rough search with the learned potential PET-MAD found easiest, and takes H in one order. That choice matters: for one Ru precursor, adding other cycles' carbon fragments cut the growth 7 to 600 times, and the precursor's own deposition thousands of times.", "rates": "Harmonic transition-state theory, on the adsorbates' own modes less a saddle's lowest, with those under 50 cm⁻¹ raised to that, and ideal gases with their full entropy. There's no tunnelling, and equivalent paths count once. Diffusion and a molecule's landing in its adsorbed state are assumed to have no barrier. An atom joins or leaves a solid, with no barrier, as a bare adatom. On a flat face a lone one usually lies well above the solid, so the last ligand may leave more easily at a real step or island. A metal atom can also do so with one of the face's O, as at a kink, and in a further run with one halogen. Either can give etching, which may or may not be real. Where DFT's layers of a compound film's own elements, or of Al or Zn, gather into islands, atoms also pass straight between those and the solids, which can speed etching as well as growth, though a step's values are a lone adatom's. Other atoms first have to leave theirs.", "simulation": "Our own mean-field rate equations, with 15 sites a nm² and nothing fitted to measurements, ran from the clean face for up to 100 cycles. Residues can go on building up for thousands, so even a growth that isn't marked as still changing may later fall, or stop. By-products never return, one with a metal, Si or B but no C or H leaves no faster than its vapour pressure in that functional allows (where it isn't also a reactant, and the calculated solids and 100 Pa of O2 can make it up; RPBE's is often many powers of ten above the others', and can give false etching), and the face keeps its structure. In a cycle, residues stay on top and block the face, and a solid that their chemical potentials favour is only noted. The precursor was also run by itself, on the steps that all its cycles on this face share, and once more with its metal's carbides, nitrides, oxides and phosphides free to grow and one atomic layer of the film within reach. Any carbon of its own can also become graphite, with no barrier, in a third such run, and in no other. In those three its own O, and its N except on a nitride, are crowded as its other fragments are. No other solid has a surface of its own, so the model can miss the growth of an oxide that ends a real window. The cycles ended sooner only where they repeated exactly, or were very slow to integrate. Any others are marked as still changing if their deposit varied by over 5% plus 0.005 atoms a nm² in the last 30, unless they swing. A swing's mean can depend on the time steps. The metal and each calculated compound of the film's two elements can grow, with no barrier to nucleation or to mixing, though a bare metal atom reaches a compound only through its pure solid, and one atomic layer of the earlier film can react in each cycle, or in the whole of a reactant's run by itself. Many windows rest on that depth. Si or B that nothing takes up stays adsorbed, so its dose limits itself by assumption. Bare foreign adatoms that are under 1e-20 a site name no solid, unless the face also holds islands of them, or bare carbon chains.", "crowding": "A fragment's binding weakens as in DFT's layers of it, or of one with the same two or more atoms other than H, and steeply beyond the densest, which a small cell can make too sharp for a large ligand. Any other, and NH3, is raised by the layer's spreading pressure times its van der Waals footprint, and if it's volatile by at most its binding. Any attraction in DFT's layers is left out, unless single atoms gather into islands. A gas with a calculated vapour pressure counts as volatile above 1e-4 Pa, a sharp switch that can itself start or stop the growth. Only this cycle's own layers lend their curves, so another cycle on this face may crowd the same fragment differently. A molecule that may lie on top of the layer takes almost no room, so one that evaporates slowly can pile up past a layer. A metal complex's saddle is raised as its reactants are, and any other by the mean of its two sides. There are no hydrogen bonds between unlike species, so NH3 and H2O are hindered too much. In 5678 of our rev-vdW-DF2 calculations of a fragment or a saddle in a layer of another, made after this rule was chosen, the mean rise was 0.52 eV, and 0.80 eV by this rule, whose mean error was 0.50 eV (77% of the rises' mean size). 40% of those layers were of O, CO, Cl or F, and 75% on pure metals. A full layer can jam, since a step's products need their whole size in it, which can give a false lack of growth. Growth can be very sensitive to those sizes: making one residue 7% smaller cut one cycle's a hundredfold, and giving fragments that differ only in H their own sizes, in place of one, moved some onsets by over 200 K, in several functionals alike. The model also assumes that H crowds only H, that bare metal atoms crowd only each other, that a co-reactant's own O, N, halogen, Si, B, Al or Zn species crowd only each other (but for O beside a halide or oxide precursor), and that all the rest crowd each other. In DFT's layers those groups do crowd each other. The assumption stands in for a real layer's defects and for reactions on top of it, so the groups' amounts can add up to more than a real face holds. One further run has a single group. Where a layer was calculated in two cells, and its lone fragment binds more strongly in the wider one than in the narrower, that gain is left out, as is any smaller repulsion."}, "checks_against_measurements": ["This model missed our pass mark against published processes (70% of each outcome right, and temperatures within 50 K, better than guessing their median and 75% in order). So did an earlier version, whose cases guided its changes. It ran at its own doses, on flat faces, and is fitted to no case, but wasn't built blind to any. Growth counted, self-limited or not, at any temperature that the paper tried, unless one foreign solid stayed favoured. The figures are rev-vdW-DF2's. Its new cases are too few for a pass. Of 6 processes that grew the metal, it grew it in 3, but all of those are just old cases with one more dose. In 6 that grew an oxide or a nitride, it grew no metal, but nothing else either. For 7 precursors, its temperatures of decomposition were a mean 219 K from the published ones (42% of the absolute temperature; +162 K with its sign), or 120 K (23%; +40 K) if their carbon can become graphite, against 85 K for guessing their median. Many of the published ones are only upper bounds, and one is disputed. On the old cases, which are no test of the changes, it grew the metal in 19 of the 24 that did (RPBE in 4, and rev-vdW-DF2 in 2 if every adsorbate crowds every other), and wrongly in 3 of the 11 that didn't. It was off by 78 K (16%; +58 K) in 18 lowest reported temperatures of growth, against 47 K for guessing, and by 267 K (50%; +255 K) in 8 of decomposition, or 126 K (24%; +37 K) with graphite, against 86 K. Temperatures outside 50 to 650 °C count as those ends, and without graphite 9 of the 15 precursors didn't decompose below 650 °C. Most of the processes that grew the metal burn the ligands of Ru, Rh or Ir, and none confirms the model's growth from a chloride, or of a silicide or an aluminide.", "Against the tabulated enthalpies of 26 whole reactions of 12 precursors (halides, carbonyls and RuO₄), for each molecule of precursor, the mean absolute error was 1.57 eV (47% of the mean size) in rev-vdW-DF2, 1.59 (47%) in r²SCAN+rVV10, 1.94 (57%) in optB88-vdW and 1.76 (52%) in RPBE. Every one was too far uphill in every method, so the methods' spread doesn't show this error. VASP repeated three of them in all but RPBE, and was a further 0.05 to 0.36 eV uphill (2% to 13% of the error). In rev-vdW-DF2, 93 differences between them of over 0.3 eV (5.1 on average) were 15% off, and 95% had the right sign. So rev-vdW-DF2 missed our pass mark (0.5 eV and 15%). For 3 that burn two precursors' ligands, the mean absolute error was 5.53 eV (8.9% of the mean size) in rev-vdW-DF2, 4.46 (7.1%) in r²SCAN+rVV10, 5.67 (9.1%) in optB88-vdW and 4.88 (7.8%) in RPBE. So rev-vdW-DF2 missed our pass mark (the same).", "Against 15 barriers of small molecules on Ru, Rh, Ir and NiAl, derived from measurements (three are those of functionals that match molecular beams, one of them RPBE), the mean absolute error was 0.41 eV (46% of the mean size) in rev-vdW-DF2, 0.50 (55%) in r²SCAN+rVV10, 0.35 (39%) in optB88-vdW and 0.16 (18%) in RPBE. On average rev-vdW-DF2 put the 7 from the gas 0.56 eV (77%) too low, the 5 splittings on the surface 0.29 eV (31%) too low and the 3 recombinations 0.28 eV (22%) too high. In rev-vdW-DF2, 29 differences between them of over 0.2 eV (0.87 on average) were 58% off, and 86% had the right sign. So rev-vdW-DF2 missed our pass mark (0.2 eV and 25%, with differences under 50% off and 85% right in sign). RPBE met it. Trends between faces are barely tested. No measured case had a halogen, a precursor or a large ligand, or was on Mo or a silicide.", "Against 9 binding energies of H, O and small molecules on Ru, Rh and Ir, derived from measurements, the mean absolute error was 0.33 eV (29% of the mean size) in rev-vdW-DF2, 0.49 (43%) in r²SCAN+rVV10, 0.33 (29%) in optB88-vdW and 0.29 (25%) in RPBE. In rev-vdW-DF2, all of them were too strong. RPBE's error is mostly that of NH₃ and two alkanes, which it binds too weakly or not at all. In rev-vdW-DF2, 7 differences between them of over 0.2 eV (0.61 on average) were 25% off, and 100% had the right sign. So rev-vdW-DF2 missed our pass mark (0.2 eV and 25%, with differences under 50% off and 85% right in sign). Trends between faces are barely tested. No measured case had a halogen, a precursor or a large ligand, or was on Mo or a compound."], "this_network": {"fragments": 86, "steps": {"with a saddle": 127, "with no saddle on their lowest proposed path": 5, "with an estimated top": 3, "dropped, since a fragment of theirs falls apart by itself": 1}, "layers": 21}, "how_steps_are_given": "Each functional's list is the reaction energy and the barrier (electronic, in eV), and log10 of the rate constant per second at 200, 300 and 400 °C. All are for the bare face, and count from reactants that lie apart, so crowding changes them. A rate is the constant times each reactant's coverage, and a landing's is for one site at its dose's pressure. The bonds and the prefactor are rev-vdW-DF2's, and the prefactor goes with the electronic barrier at 300 °C. The lists of fastest steps rank only scissions, chosen transfers and desorption, and not additions or most other reverse steps, which may be faster.", "cycle": {"simulation": "rev-vdW-DF2's at 400 °C", "outcome": "no growth of NiSi2, with solid SiO2 favoured", "route": "A closed route for one unit of film, which doesn't run at any useful rate. It's pieced together from the commonest steps in any of that simulation's cycles, with a preference for taking up a co-reactant and for ordinary by-products.", "net": {"reaction": "Ni(dmap)2(g) + 2/3 Si3H8(g) → NiSi2(s) + CH3N(CH3)CH2C(CH3)O(g) + CH3CHCH2(g) + CH3NCH2(g) + 8/3 H2(g) + H2O(g)", "electronic energy, and free energy at 200, 300 and 400 °C with each gas at 1 bar, in eV": {"rev-vdW-DF2": [0.0, -4.13, -4.9, -5.67], "r²SCAN+rVV10": [0.39, -3.74, -4.51, -5.28], "optB88-vdW": [0.39, -3.74, -4.51, -5.28], "RPBE": [-0.94, -5.07, -5.84, -6.61]}, "agreement": "The functionals agree on the sign at 300 °C, where they differ by up to 1.33 eV, or 27% of its mean size.", "by_other_methods": {"about": "Enthalpy at 298 K, partly from measurement. The gases and the solid's free atoms are in each method, in Gaussians, with rev-vdW-DF2's vibrations. The atoms condense by their elements' measured enthalpies of sublimation (CRC Handbook, 2000), and a compound forms from its elements in rev-vdW-DF2. It has no spin–orbit coupling, whose lowering of a heavy atom would put deposition further downhill. No rate or simulation uses it. Against the tabulated enthalpies of 12 reductions of gaseous halides and oxides by H₂, the mean absolute error was 0.46 eV (20% of the mean size) in ωB97M-V, 0.55 (23%) in ωB97M(2) and 0.35 (15%) in CCSD(T). So ωB97M-V missed our pass mark (0.5 eV and 15%). On the 26 reactions by which the slabs' methods were checked, the mean absolute error was 0.72 eV (21% of the mean size) in ωB97M-V, 0.85 (25%) in ωB97M(2) and 0.32 (9.4%) in CCSD(T). On the 3 that burn ligands, the mean absolute error was 1.68 eV (2.7% of the mean size) in ωB97M-V, 1.68 (2.7%) in ωB97M(2) and 0.32 (2.1%) in CCSD(T) (on the 1 that gave a value). No scored case had Rh or Ir. The double hybrid ωB97M(2) can break down on Ni and Co complexes: it gives 4.0 eV for Ni(CO)4 → Ni + 4 CO, over twice CCSD(T)'s 1.9. No scored case had Co.", "enthalpy_at_25_°C_eV": {"CCSD(T)": 0.02, "ωB97M-V": -0.45, "ωB97M(2)": 0.47}}}, "doses": [{"dose": "Ni(dmap)2", "sum": "Ni(dmap)2(g) + 2 Si* → NiSi2(s) + CH3N(CH3)CH2C(CH3)O(g) + CH3CHCH2(g) + CH3NCH2(g) + H2(g) + O*", "steps": [{"step": "Ni(dmap)2(g) → Ni(dmap)2*", "rev-vdW-DF2": [-1.5, 0.0, 3.7, 3.7, 3.6], "r²SCAN+rVV10": [-1.72, 0.0, 3.7, 3.7, 3.6], "optB88-vdW": [-1.69, 0.0, 3.7, 3.7, 3.6], "RPBE": [0.05, 0.05, -3.4, -3.0, -2.7]}, {"step": "Ni(dmap)2* → Ni(CH3N(CH3)CH2C(CH3)O)(dmap)* + H*", "note": "Its top isn't a converged saddle, but is held where a learned potential's was.", "rev-vdW-DF2": [-1.56, 0.63, 9.0, 9.9, 10.6], "r²SCAN+rVV10": [-1.64, 0.41, 11.4, 11.9, 12.3], "optB88-vdW": [-1.55, 0.57, 9.7, 10.5, 11.0], "RPBE": [-0.99, 0.69, 8.4, 9.4, 10.1], "log10_prefactor": 15.5}, {"step": "Ni(CH3N(CH3)CH2C(CH3)O)(dmap)* → Ni(dmap)* + CH3N(CH3)CH2C(CH3)O*", "rev-vdW-DF2": [-1.32, 9.0, 9.7, 10.2], "r²SCAN+rVV10": [-1.32, 0.45, 8.2, 9.0, 9.6], "optB88-vdW": [-1.23, 0.39, 8.9, 9.6, 10.1], "RPBE": [-1.33, 0.4, 8.7, 9.5, 10.0], "bonds_at_the_saddle": "Ni–O 2.02 Å", "log10_prefactor": 13.0}, {"step": "Ni(dmap)* → Ni* + dmap*", "note": "Its lowest proposed path had no saddle. Any further barrier is the height of a pose on that path over the lowest one.", "rev-vdW-DF2": [0.15, 0.58, 8.5, 9.6, 10.4], "r²SCAN+rVV10": [0.15, 0.64, 7.9, 9.1, 10.0], "optB88-vdW": [0.18, 0.56, 8.7, 9.8, 10.6], "RPBE": [0.2, 0.3, 10.8, 11.3, 11.6], "log10_prefactor": 14.7}, {"step": "dmap* → CH3N(CH3)CHCH(CH3)O* + H*", "rev-vdW-DF2": [0.61, 1.4, 1.0, 3.3, 5.0], "r²SCAN+rVV10": [0.58, 1.5, 0.0, 2.5, 4.3], "optB88-vdW": [0.56, 1.38, 1.2, 3.6, 5.2], "RPBE": [0.48, 1.07, 4.5, 6.3, 7.5], "bonds_at_the_saddle": "C–H 2.03 Å", "log10_prefactor": 15.7}, {"step": "CH3N(CH3)CHCH(CH3)O* → CH3N(CH2)CHCH(CH3)O* + H*", "note": "Its lowest proposed path had no saddle. Any further barrier is the height of a pose on that path over the lowest one.", "rev-vdW-DF2": [-0.25, 0.82, 5.1, 6.5, 7.5], "r²SCAN+rVV10": [-0.42, 0.79, 5.4, 6.8, 7.8], "optB88-vdW": [-0.24, 0.83, 4.9, 6.4, 7.5], "RPBE": [-0.11, 0.89, 4.4, 6.0, 7.1], "log10_prefactor": 13.7}, {"step": "CH3N(CH2)CHCH(CH3)O* → CH3CH(O)CHN(CH2)CH2* + H*", "rev-vdW-DF2": [-0.01, 0.86, 4.3, 5.7, 6.7], "r²SCAN+rVV10": [-0.05, 0.83, 4.6, 5.9, 6.8], "optB88-vdW": [-0.05, 0.85, 4.4, 5.8, 6.7], "RPBE": [0.04, 0.94, 3.5, 5.0, 6.1], "bonds_at_the_saddle": "C–H 1.86 Å", "log10_prefactor": 13.2}, {"step": "CH3CH(O)CHN(CH2)CH2* → CH3CHCHN(CH2)CH2* + O*", "rev-vdW-DF2": [0.14, 1.05, 2.9, 4.8, 6.2], "r²SCAN+rVV10": [0.13, 1.07, 2.7, 4.7, 6.0], "optB88-vdW": [0.09, 1.04, 3.0, 4.9, 6.2], "RPBE": [0.03, 1.2, 1.3, 3.5, 5.0], "bonds_at_the_saddle": "C–O 2.02 Å", "log10_prefactor": 14.1}, {"step": "CH3N(CH3)CH2C(CH3)O* → CH3N(CH3)CH2C(CH3)O(g)", "rev-vdW-DF2": [1.9, 1.9, 1.4, 4.7, 7.0], "r²SCAN+rVV10": [2.09, 2.09, -0.7, 3.0, 5.6], "optB88-vdW": [2.01, 2.01, 0.3, 3.8, 6.2], "RPBE": [0.32, 0.32, 13.0, 13.1, 13.1], "log10_prefactor": 21.4}, {"step": "CH3CHCHN(CH2)CH2* → CH2CHCHN(CH2)CH2* + H*", "rev-vdW-DF2": [0.62, 1.22, 1.5, 3.6, 5.0], "r²SCAN+rVV10": [0.58, 1.3, 0.7, 2.9, 4.4], "optB88-vdW": [0.56, 1.2, 1.8, 3.7, 5.1], "RPBE": [0.68, 1.16, 2.2, 4.1, 5.4], "bonds_at_the_saddle": "C–H 1.65 Å", "log10_prefactor": 14.3}, {"step": "CH2CHCHN(CH2)CH2* → CH2NCH2* + CH2CHCH*", "rev-vdW-DF2": [0.0, 1.41, -0.2, 2.2, 4.0], "r²SCAN+rVV10": [-0.12, 1.51, -1.4, 1.3, 3.1], "optB88-vdW": [-0.03, 1.39, 0.0, 2.4, 4.1], "RPBE": [-0.05, 1.33, 0.6, 2.9, 4.5], "bonds_at_the_saddle": "C–N 2.02 Å", "log10_prefactor": 14.6}, {"step": "CH2NCH2* + H* → CH3NCH2*", "rev-vdW-DF2": [-0.17, 0.61, 7.0, 8.1, 8.9], "r²SCAN+rVV10": [0.0, 0.78, 5.1, 6.5, 7.5], "optB88-vdW": [-0.22, 0.59, 7.2, 8.2, 9.0], "RPBE": [-0.42, 0.47, 8.4, 9.3, 9.9], "bonds_at_the_saddle": "C–H 1.77 Å", "log10_prefactor": 13.4}, {"step": "CH2CHCH* + H* → CH3CHCH*", "rev-vdW-DF2": [-0.1, 0.98, 2.8, 4.6, 5.9], "r²SCAN+rVV10": [0.04, 1.16, 0.9, 3.0, 4.5], "optB88-vdW": [-0.08, 1.03, 2.3, 4.2, 5.5], "RPBE": [-0.33, 1.03, 2.3, 4.2, 5.5], "bonds_at_the_saddle": "C–H 1.74 Å", "log10_prefactor": 13.2}, {"step": "CH3CHCH* + H* → CH3CHCH2*", "rev-vdW-DF2": [-0.3, 1.04, 1.2, 3.0, 4.3], "r²SCAN+rVV10": [-0.2, 1.16, -0.1, 1.9, 3.4], "optB88-vdW": [-0.26, 1.16, -0.1, 1.9, 3.4], "RPBE": [-0.08, 1.38, -2.4, 0.0, 1.7], "bonds_at_the_saddle": "C–H 1.70 Å", "log10_prefactor": 12.2}, {"step": "CH3CHCH2* → CH3CHCH2(g)", "rev-vdW-DF2": [1.07, 1.07, 7.2, 9.0, 10.3], "r²SCAN+rVV10": [1.23, 1.23, 5.4, 7.6, 9.1], "optB88-vdW": [1.1, 1.1, 6.8, 8.7, 10.1], "RPBE": [0.33, 0.33, 13.0, 13.1, 13.1], "log10_prefactor": 18.4}, {"step": "CH3NCH2* → CH3NCH2(g)", "rev-vdW-DF2": [1.36, 1.36, 3.8, 6.1, 7.8], "r²SCAN+rVV10": [1.5, 1.5, 2.3, 4.9, 6.7], "optB88-vdW": [1.41, 1.41, 3.2, 5.7, 7.4], "RPBE": [0.59, 0.59, 11.9, 12.9, 13.1], "log10_prefactor": 18.1}, {"step": "2 H* → H2*", "rev-vdW-DF2": [0.52, 1.32, 0.0, 2.3, 3.9], "r²SCAN+rVV10": [0.79, 1.58, -2.8, 0.0, 1.9], "optB88-vdW": [0.54, 1.36, -0.5, 1.9, 3.5], "RPBE": [0.45, 1.36, -0.5, 1.9, 3.5], "bonds_at_the_saddle": "H–H 1.08 Å", "log10_prefactor": 13.9}, {"step": "H2* → H2(g)", "rev-vdW-DF2": [0.05, 0.05, 11.3, 11.2, 11.1], "r²SCAN+rVV10": [0.04, 0.04, 11.4, 11.3, 11.2], "optB88-vdW": [0.06, 0.06, 11.1, 11.1, 11.0], "RPBE": [-0.02, 0.0, 12.0, 11.8, 11.6], "log10_prefactor": 11.6}, {"step": "Ni* → Ni(s)", "reaction_energy_eV": {"rev-vdW-DF2": 0.28, "r²SCAN+rVV10": 0.28, "optB88-vdW": 0.23, "RPBE": 0.4}}, {"step": "1/2 Ni(s) + Si* → 1/2 NiSi2(s)", "times": "2", "reaction_energy_eV": {"rev-vdW-DF2": -0.59, "r²SCAN+rVV10": -0.73, "optB88-vdW": -0.47, "RPBE": -0.49}}]}, {"dose": "Si3H8", "sum": "2/3 Si3H8(g) + O* → 5/3 H2(g) + H2O(g) + 2 Si*", "steps": [{"step": "Si3H8(g) → Si3H8*", "times": "2/3", "rev-vdW-DF2": [-0.53, 0.0, 4.9, 4.9, 4.8], "r²SCAN+rVV10": [-0.51, 0.0, 4.9, 4.9, 4.8], "optB88-vdW": [-0.64, 0.0, 4.9, 4.9, 4.8], "RPBE": [0.29, 0.29, -2.3, -1.5, -1.0]}, {"step": "Si3H8* → SiH3SiHSiH3* + H*", "times": "2/3", "rev-vdW-DF2": [-0.76, 0.5, 7.9, 8.7, 9.3], "r²SCAN+rVV10": [-0.99, 0.52, 7.7, 8.5, 9.1], "optB88-vdW": [-0.74, 0.55, 7.4, 8.3, 8.9], "RPBE": [-0.73, 0.6, 6.8, 7.8, 8.5], "bonds_at_the_saddle": "Si–H 1.73 Å", "log10_prefactor": 13.1}, {"step": "SiH3SiHSiH3* → SiH3SiH* + SiH3*", "times": "2/3", "rev-vdW-DF2": [-0.3, 0.5, 6.7, 7.6, 8.2], "r²SCAN+rVV10": [-0.39, 0.56, 6.1, 7.1, 7.8], "optB88-vdW": [-0.22, 0.62, 5.4, 6.6, 7.3], "RPBE": [-0.21, 0.68, 4.7, 6.0, 6.9], "bonds_at_the_saddle": "Si–Si 2.51 Å", "log10_prefactor": 12.0}, {"step": "SiH3SiH* → SiH3* + SiH*", "times": "2/3", "rev-vdW-DF2": [-0.28, 0.31, 9.7, 10.2, 10.6], "r²SCAN+rVV10": [-0.32, 0.31, 9.7, 10.2, 10.6], "optB88-vdW": [-0.3, 0.33, 9.4, 10.0, 10.4], "RPBE": [-0.22, 0.33, 9.4, 10.0, 10.4], "bonds_at_the_saddle": "Si–Si 2.67 Å", "log10_prefactor": 12.9}, {"step": "SiH3* → SiH2* + H*", "times": "4/3", "rev-vdW-DF2": [0.04, 0.74, 4.7, 6.0, 6.9], "r²SCAN+rVV10": [-0.04, 0.82, 3.8, 5.2, 6.3], "optB88-vdW": [0.12, 0.84, 3.6, 5.1, 6.1], "RPBE": [0.11, 0.83, 3.7, 5.1, 6.2], "bonds_at_the_saddle": "Si–H 1.59 Å", "log10_prefactor": 12.5}, {"step": "SiH2* → SiH* + H*", "times": "4/3", "rev-vdW-DF2": [-0.1, 0.39, 9.5, 10.1, 10.5], "r²SCAN+rVV10": [-0.14, 0.42, 9.1, 9.8, 10.3], "optB88-vdW": [-0.12, 0.42, 9.2, 9.9, 10.3], "RPBE": [-0.13, 9.7, 10.3, 10.7], "bonds_at_the_saddle": "Si–H 1.98 Å", "log10_prefactor": 13.5}, {"step": "SiH* → Si* + H*", "times": "2", "note": "Its lowest proposed path only rose, with no saddle, so the barrier is a lower bound for that path.", "rev-vdW-DF2": [-0.28, 0.14, 11.8, 12.0, 12.2], "r²SCAN+rVV10": [-0.3, 0.19, 11.3, 11.6, 11.8], "optB88-vdW": [-0.32, 0.14, 11.8, 12.0, 12.2], "RPBE": [-0.33, 0.14, 11.8, 12.0, 12.1], "log10_prefactor": 13.2}, {"step": "2 H* → H2*", "times": "5/3", "values": "as above"}, {"step": "H2* → H2(g)", "times": "5/3", "values": "as above"}, {"step": "H* + O* → OH*", "rev-vdW-DF2": [-0.78, 0.72, 5.7, 6.9, 7.8], "r²SCAN+rVV10": [-0.86, 0.81, 4.8, 6.1, 7.1], "optB88-vdW": [-0.68, 0.81, 4.7, 6.1, 7.1], "RPBE": [-0.75, 0.88, 4.0, 5.5, 6.6], "bonds_at_the_saddle": "O–H 1.48 Å", "log10_prefactor": 13.3}, {"step": "OH* + H* → H2O*", "rev-vdW-DF2": [1.16, 1.65, -4.2, -1.2, 0.8], "r²SCAN+rVV10": [1.35, 1.85, -6.3, -3.0, -0.6], "optB88-vdW": [1.26, 1.77, -5.5, -2.4, -0.1], "RPBE": [1.13, 1.73, -5.1, -2.0, 0.2], "bonds_at_the_saddle": "O–H 1.32 Å", "log10_prefactor": 13.2}, {"step": "H2O* → H2O(g)", "rev-vdW-DF2": [0.26, 0.26, 12.7, 13.0, 13.1], "r²SCAN+rVV10": [0.35, 0.35, 11.8, 12.2, 12.5], "optB88-vdW": [0.25, 0.25, 12.9, 13.1, 13.1], "RPBE": [-0.05, 0.0, 13.0, 13.1, 13.1], "log10_prefactor": 15.3}]}]}, "competing_reactions": {"fastest_steps_of_each_reactant_and_ligand": {"Ni(dmap)2*": [{"step": "Ni(dmap)2* → Ni(CH3N(CH3)CH2C(CH3)O)(dmap)* + H*", "values": "as above"}, {"step": "Ni(dmap)2* → Ni(dmap)* + dmap*", "rev-vdW-DF2": [-3.48, 0.68, 6.1, 7.3, 8.2], "r²SCAN+rVV10": [-3.6, 0.48, 8.3, 9.1, 9.7], "optB88-vdW": [-3.34, 0.61, 6.8, 7.9, 8.7], "RPBE": [-3.08, 0.76, 5.3, 6.6, 7.6], "bonds_at_the_saddle": "Ni–N 2.08 Å", "log10_prefactor": 13.3}, {"step": "Ni(dmap)2* → Ni(dmap)2(g)", "rev-vdW-DF2": [1.5, 1.5, 3.5, 6.0, 7.8], "r²SCAN+rVV10": [1.72, 1.72, 1.2, 4.1, 6.2], "optB88-vdW": [1.69, 1.69, 1.5, 4.4, 6.4], "RPBE": [-0.05, 0.0, 13.0, 13.1, 13.1], "log10_prefactor": 19.3}], "Si3H8*": [{"step": "Si3H8* → Si3H8(g)", "rev-vdW-DF2": [0.53, 0.53, 11.4, 12.2, 12.8], "r²SCAN+rVV10": [0.51, 0.51, 11.7, 12.4, 12.9], "optB88-vdW": [0.64, 0.64, 10.3, 11.3, 12.0], "RPBE": [-0.29, 0.0, 13.0, 13.1, 13.1], "log10_prefactor": 16.9}, {"step": "Si3H8* → SiH3SiHSiH3* + H*", "values": "as above"}, {"step": "Si3H8* → SiH3SiH2SiH2* + H*", "rev-vdW-DF2": [-0.71, 0.74, 4.8, 6.1, 7.0], "r²SCAN+rVV10": [-0.94, 0.71, 5.2, 6.4, 7.3], "optB88-vdW": [-0.7, 0.82, 4.0, 5.4, 6.4], "RPBE": [-0.65, 0.87, 3.5, 5.0, 6.0], "bonds_at_the_saddle": "Si–H 1.70 Å", "log10_prefactor": 12.6}], "dmap*": [{"step": "dmap* → CH3N(CH3)CHCH(CH3)O* + H*", "values": "as above"}, {"step": "dmap* → CH3N(CH3)CH2C(CH3)O* + H*", "rev-vdW-DF2": [0.61, 1.6, -1.9, 0.8, 2.7], "r²SCAN+rVV10": [0.63, 1.58, -1.7, 0.9, 2.8], "optB88-vdW": [0.57, 1.58, -1.8, 0.9, 2.8], "RPBE": [0.76, 1.6, -1.9, 0.8, 2.7], "bonds_at_the_saddle": "C–H 2.25 Å", "log10_prefactor": 14.8}]}, "the_precursor_alone": {"about": "One dose and purge of the precursor on the clean face at 400 °C, in rev-vdW-DF2's simulation.", "gases_given_off_less_taken_up_per_nm2": {"H2(g)": 11, "CH3NCH2(g)": 10, "Ni(dmap)2(g)": -10, "CH3N(CH3)CH2C(CH3)O(g)": 10, "CH3CHCH2(g)": 9.8, "C2H2(g)": 0.2, "C2H4(g)": 0.029}, "left_on_each_nm2": {"O*": 10, "CH2CHCH*": 0.27}, "one_of_its_routes": "1/3 NiSi2(s) + Ni(dmap)2(g) → 2/3 Ni2Si(s) + CH3N(CH3)CH2C(CH3)O(g) + CH3CHCH2(g) + CH3NCH2(g) + H2(g) + O*", "steps": [{"step": "Ni(dmap)2(g) → Ni(dmap)2*", "values": "as above"}, {"step": "Ni(dmap)2* → Ni(CH3N(CH3)CH2C(CH3)O)(dmap)* + H*", "values": "as above"}, {"step": "Ni(CH3N(CH3)CH2C(CH3)O)(dmap)* → Ni(dmap)* + CH3N(CH3)CH2C(CH3)O*", "values": "as above"}, {"step": "Ni(dmap)* → Ni* + dmap*", "values": "as above"}, {"step": "dmap* → CH3N(CH3)CHCH(CH3)O* + H*", "values": "as above"}, {"step": "CH3N(CH3)CHCH(CH3)O* → CH3N(CH2)CHCH(CH3)O* + H*", "values": "as above"}, {"step": "CH3N(CH2)CHCH(CH3)O* → CH3CH(O)CHN(CH2)CH2* + H*", "values": "as above"}, {"step": "CH3CH(O)CHN(CH2)CH2* → CH3CHCHN(CH2)CH2* + O*", "values": "as above"}, {"step": "CH3N(CH3)CH2C(CH3)O* → CH3N(CH3)CH2C(CH3)O(g)", "values": "as above"}, {"step": "CH3CHCHN(CH2)CH2* → CH2CHCHN(CH2)CH2* + H*", "values": "as above"}, {"step": "CH2CHCHN(CH2)CH2* → CH2NCH2* + CH2CHCH*", "values": "as above"}, {"step": "CH2NCH2* + H* → CH3NCH2*", "values": "as above"}, {"step": "CH2CHCH* + H* → CH3CHCH*", "values": "as above"}, {"step": "CH3CHCH* + H* → CH3CHCH2*", "values": "as above"}, {"step": "CH3CHCH2* → CH3CHCH2(g)", "values": "as above"}, {"step": "CH3NCH2* → CH3NCH2(g)", "values": "as above"}, {"step": "2 H* → H2*", "values": "as above"}, {"step": "H2* → H2(g)", "values": "as above"}, {"step": "Ni* → Ni(s)", "values": "as above"}, {"step": "2/3 NiSi2(s) → 1/3 Ni2Si(s) + Si*", "times": "2", "reaction_energy_eV": {"rev-vdW-DF2": 0.22, "r²SCAN+rVV10": 0.38, "optB88-vdW": 0.13, "RPBE": 0.14}}, {"step": "1/2 Ni(s) + Si* → 1/2 NiSi2(s)", "times": "2", "values": "as above"}]}, "by_thermodynamics": {"about": "Each reactant's most favourable overall reaction by itself or with the film, whatever its rate, among the calculated solids and this network's gases, by rev-vdW-DF2's free energy at 300 °C.", "Ni(dmap)2": {"reaction": "27/2 NiSi2(s) + Ni(dmap)2(g) → 1/2 Si3N4(s) + 29/2 NiSi(s) + SiO2(s) + 10 SiC(s) + 12 H2(g)", "electronic energy, and free energy at 200, 300 and 400 °C with each gas at 1 bar, in eV": {"rev-vdW-DF2": [-12.47, -20.58, -21.72, -22.88], "r²SCAN+rVV10": [-12.01, -20.13, -21.27, -22.43], "optB88-vdW": [-14.07, -22.19, -23.32, -24.49], "RPBE": [-8.52, -16.64, -17.78, -18.94]}, "agreement": "The functionals agree on the sign at 300 °C, where they differ by up to 5.54 eV, or 26% of its mean size."}, "Si3H8": {"reaction": "Si3H8(g) → 3 Si(s) + 4 H2(g)", "electronic energy, and free energy at 200, 300 and 400 °C with each gas at 1 bar, in eV": {"rev-vdW-DF2": [-0.87, -2.29, -2.55, -2.82], "r²SCAN+rVV10": [-0.72, -2.15, -2.41, -2.68], "optB88-vdW": [-0.78, -2.2, -2.47, -2.74], "RPBE": [-0.21, -1.63, -1.89, -2.16]}, "agreement": "The functionals agree on the sign at 300 °C, where they differ by up to 0.66 eV, or 28% of its mean size."}}, "decomposition_in_the_gas": {"method": "Single points in Gaussian bases in our DFT code, on PBE0-D3(BJ) structures, for the single steps that a search with the learned potential OrbMol-v2 found likeliest. Saddles have transition-state theory's rates, and bonds that break without one a ceiling, from rejoining at every collision. The rates are for 10 Pa of the vapour in 100 Pa of N2, and are forward ones alone, so less is lost where the products rejoin. Surfaces, chains and routes of several steps aren't counted, and can be far faster. Against 5 measured rates of silanes' and aluminium alkyls' eliminations at high pressure, the rates were off by a mean factor of 18.1 in ωB97M-V, 19.8 in PBE0-D3(BJ) and 86.0 in r²SCAN-D4. As free-energy barriers, in ωB97M-V, 8 differences between them of over 0.2 eV (0.68 on average) were 29% off, and 100% had the right sign. So ωB97M-V missed our pass mark (tenfold, with differences under 50% off and 85% right in sign). No transition metal's rate was checked, nor the slowing at low pressure. These rates aren't in the simulation.", "Ni(dmap)2": {"fastest_at_400_°C": "Ni(dmap)2 → NiH(dmap) + CH3N(CH3)CH2C(CH3)O", "doubts": ["Some of these results are doubtful; see the notes after them."], "log10 of the calculated channels' forward rate per second at 200, 300 and 400 °C": {"ωB97M-V": [-4.7, -1.4, 0.9], "PBE0-D3(BJ)": [-3.3, -0.3, 1.9], "r²SCAN-D4": [-3.3, 0.2, 2.5], "ωB97M(2)": [-8.7, -3.2, 0.1], "CCSD(T)": [-6.8, -1.6, 0.8]}, "notes_on_the_results": {"doubts": ["The total lacks Ni(dmap)2 → Ni(dmap)(CH3) + CH3N(CH3)CH2CHO, which has no rate but may be faster.", "The fastest channel, Ni(dmap)2 → NiH(dmap) + CH3N(CH3)CH2C(CH3)O, needs a change of spin, so its real rate may be lower by many powers of ten.", "ωB97M-V's energy of Ni(dmap)2 → NiH(dmap) + CH3N(CH3)CH2C(CH3)O is 44 kJ/mol below CCSD(T)'s 293 (both electronic), so the main value is unsure.", "The energy of Ni(dmap)2 → NiH(dmap) + CH3N(CH3)CH2C(CH3)O by ωB97M(2) lies 49 kJ/mol outside the other functionals' 243 to 262 (all electronic). Either side may be wrong."]}}, "Si3H8": {"fastest_at_400_°C": "Si3H8 → SiH3SiH + SiH4", "log10 of a ceiling on the calculated channels' forward rate per second at 200, 300 and 400 °C": {"ωB97M-V": [-6.4, -2.3, 0.6], "PBE0-D3(BJ)": [-8.8, -4.2, -1.2], "r²SCAN-D4": [-8.9, -4.2, -1.1], "ωB97M(2)": [-6.9, -2.7, 0.2], "CCSD(T)": [-7.0, -2.7, 0.2]}}}}, "simulated_growth": {"about": "Simulated every 25 °C. Growth is the metal's atoms a nm² in the last cycle, and counts from 0.15. It's unlimited, as in chemical vapour deposition, if it's over 30 or if a dose of the precursor by itself still deposits over a quarter as much after 200 to 1,900 s of it, on the shared steps, which lack any traps or routes that this cycle's add. That deposit may then still be changing, by tenfold or more. What one reactant deposits otherwise is named at about that share, and etching is a net loss of the metal. Such rates assume an endless supply of gas. Self-limited growth needn't be saturated, since the cycle may clear the residues that stop a reactant by itself. A window is where growth is self-limited, the metal's share of the deposit is within 9 at.% of the film's, the precursor doesn't go on depositing with its residues, and no foreign solid is named. One is named only if it's favoured at the end of every dose (in unlimited growth, of the precursor's), among the elements and the incomplete set of compounds, nearly all binary, that were calculated. The face also has to hold over one atom a nm² of each of its foreign elements, even if only in whole ligands, so a solid may be favoured within a window too. Of several, the one that gains most for each of its atoms is named, though another may be more stable. All four functionals put every checked deposition from a halide, a carbonyl or RuO4 too far uphill, by about half of its enthalpy's mean size, so a lack of growth, or etching, may be false even where they agree.", "doubt": "Any metal from the precursor by itself grows at this compound face's rates, though it would soon cover the face, so such growth may be false. The precursor's carbon has no sink in the model's main runs, so any that stays shuts the face, and limits the growth by assumption. A lack of deposition by the precursor alone, or a window's upper end, is therefore no sign that it's stable. In the other limit, if its carbon can also become graphite with no barrier, which may be too easy, the precursor alone still stops up to 650 °C in rev-vdW-DF2. Other residues, or fragments that don't reach bare C, can still shut the face, so that is no sign of stability either. Near or below the simulated amounts of O*, DFT's layers rebuild the face or react, so their saturation is unsure, and a real face may go on reacting.", "rev-vdW-DF2": {"outcomes": {"50 to 575 °C": "no growth of NiSi2, with solid SiO2 favoured", "600 to 650 °C": "unlimited growth, with solid SiO2 favoured"}, "°C": [100, 150, 200, 250, 300, 350, 400], "Ni in a cycle": [0, 0, 0, 0.0059, 0, 0, 0], "Si in a cycle": [0, 0, 0, 0.012, 0, 0, 0], "Ni from the precursor alone, with no sink for its carbon": [0, 0, 0, 0.021, 0, 0, 0.005], "Ni from the precursor alone, if its residues can form solids, and its carbon graphite, with no barrier": [0, 0, 0, 0.021, 0, 0, 0], "still_changing_in_the_last_cycle": "100 and 250 °C", "earlier_cycles_that_did_grow_where_the_last_doesn't,_if_ten_or_more": {"250 °C": 22, "275 °C": 14, "300 °C": 12}, "C left in broken ligands by its first dose": [6.4, 12, 17, 12, 6.0, 2.5, 0.86], "at_400_°C_where_the_cycles_give_no_growth": {"left_on_each_nm2": {"Si*": 16, "O*": 11}, "most_limiting_step": "C* + O* → CO*, in the dose and purge of Si3H8. Its barrier on the bare face is 0.90 eV. Made ten times faster both ways, it raises the growth a few cycles later from 0.00034 to 0.00063, the most of 30 tried that pile up no residue. Over the last 20 of 200 more cycles the mean growth is 0.00034 with that haste, and 0.00021 without."}}, "r²SCAN+rVV10": {"outcomes": {"50 to 625 °C": "no growth of NiSi2, with solid SiO2 favoured", "650 °C": "unlimited growth, with solid SiO2 favoured"}, "°C": [100, 150, 200, 250, 300, 350, 400], "Ni in a cycle": [0, 0, 0, 0, 0, 0, 0], "Si in a cycle": [0, 0, 0, 0, 0.0082, 0, 0], "Ni from the precursor alone, with no sink for its carbon": [0, 0, 0, 0, 0.024, 0, 0], "Ni from the precursor alone, if its residues can form solids, and its carbon graphite, with no barrier": [0, 0, 0, 0, 0.024, 0, 0], "still_changing_in_the_last_cycle": "275 to 300 °C", "earlier_cycles_that_did_grow_where_the_last_doesn't,_if_ten_or_more": {"300 °C": 16, "325 °C": 13, "350 °C": 11}, "C left in broken ligands by its first dose": [8.9, 10, 20, 19, 16, 5.8, 2.7], "at_400_°C_where_the_cycles_give_no_growth": {"left_on_each_nm2": {"Si*": 16, "O*": 11}, "most_limiting_step": "None was found within a few cycles, but making OH* + H* → H2O* ten times faster both ways helps later. Over the last 20 of 200 more cycles the mean growth is 0.00035 with that haste, and 8.1e-05 without. No other step was followed so long."}}, "optB88-vdW": {"outcomes": {"50 to 550 °C": "no growth of NiSi2, with solid SiO2 favoured", "575 to 650 °C": "unlimited growth, with solid SiO2 favoured"}, "°C": [100, 150, 200, 250, 300, 350, 400], "Ni in a cycle": [0, 0, 0, 0, 0, 0, 0], "Si in a cycle": [0, 0.013, 0, 0.0062, 0, 0, 0], "Ni from the precursor alone, with no sink for its carbon": [0, 0, 0, 0.027, 0.013, 0.014, 0.019], "Ni from the precursor alone, if its residues can form solids, and its carbon graphite, with no barrier": [0, 0, 0, 0.027, 0.013, 0.014, 0.019], "still_changing_in_the_last_cycle": "225 to 250 °C", "earlier_cycles_that_did_grow_where_the_last_doesn't,_if_ten_or_more": {"250 °C": 18, "275 °C": 12, "300 °C": 10}, "C left in broken ligands by its first dose": [6.4, 16, 20, 18, 7.1, 6.2, 3.5], "at_400_°C_where_the_cycles_give_no_growth": {"left_on_each_nm2": {"Si*": 16, "O*": 11}, "most_limiting_step": "C* + O* → CO*, in the dose and purge of Si3H8. Its barrier on the bare face is 0.96 eV. Made ten times faster both ways, it raises the growth a few cycles later from 0.00052 to 0.0011, the most of 28 tried that pile up no residue. Over the last 20 of 200 more cycles the mean growth is 0.00071 with that haste, and 0.00034 without."}}, "RPBE": {"outcomes": {"50 to 650 °C": "no growth of NiSi2"}, "°C": [100, 150, 200, 250, 300, 350, 400], "Ni in a cycle": [0, 0, 0, 0, 0, 0, 0], "Si in a cycle": [0, 0, 0, 0, 0, 0, 0], "Ni from the precursor alone, with no sink for its carbon": [0, 0, 0, 0, 0, 0, 0], "Ni from the precursor alone, if its residues can form solids, and its carbon graphite, with no barrier": [0, 0, 0, 0, 0, 0, 0], "C left in broken ligands by its first dose": [0, 0, 0, 0, 0, 0, 0], "at_400_°C_where_the_cycles_give_no_growth": {"left_on_each_nm2": {"Si*": 1.5}, "most_limiting_step": "Ni(dmap)2* → Ni(CH3N(CH3)CH2C(CH3)O)(dmap)* + H*, in the dose and purge of Ni(dmap)2. Its barrier on the bare face is 0.69 eV. Made ten times faster both ways, it raises the growth a few cycles later from 5.8e-05 to 0.00056, the most of 26 tried that pile up no residue. Over the last 20 of 200 more cycles the mean growth is 0.00053 with that haste, and 5.7e-05 without."}}, "rev-vdW-DF2, if every adsorbate crowds every other": {"50 to 550 °C": "no growth of NiSi2, with solid SiO2 favoured", "575 to 625 °C": "self-limited growth, off the film's composition, with solid SiO2 favoured", "650 °C": "self-limited growth, with solid SiO2 favoured"}}, "one_simulated_cycle": {"about": "Cycle 100 of rev-vdW-DF2's simulation at 400 °C, on each nm². Only the largest amounts are given.", "doses": [{"dose": "Ni(dmap)2", "gases_given_off_less_taken_up": {}, "left_after_its_purge": {"Si*": 16, "O*": 11}, "change_in_solids": {}}, {"dose": "Si3H8", "gases_given_off_less_taken_up": {}, "left_after_its_purge": {"Si*": 16, "O*": 11}, "change_in_solids": {}}]}, "simulated_window_up_to_400_°C": {"rev-vdW-DF2": "none", "r²SCAN+rVV10": "none", "optB88-vdW": "none", "RPBE": "none", "agreement": "No functional has one.", "rev-vdW-DF2, if every adsorbate crowds every other": "none"}}